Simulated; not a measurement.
{"formula": "Cu2In2Se3S", "space_group": "C2", "property": "point defect", "of": {"defect": "In on Cu's site"}, "method": {"name": "HSE06 supercell at one k-point, with the atoms held where r²SCAN left them after a search in PBEsol, and corrected for its size", "program": "VASP 6.6.1, with our DFT code for the band gap and the permittivities, and pydefect 0.10.1 for the correction", "known_error": "This sort of defect wasn't checked systematically, but donors' levels deeper than 0.1 eV were 0.3 eV from measured ones on average, and anion vacancies' 0.5 eV."}, "notes": ["Charges from +2 to 0 were calculated, in a supercell of 48 atoms whose images lie 10.7 Å apart. There, at one mean-value k-point, away from Γ, VASP relaxed 13 defect structures with PBEsol, and then, with r²SCAN, the best at each charge that the defect held. A relaxation stops, often at its first step in the second functional, once it is predicted to gain under 4 meV more in the first or 8 meV in the second, and that gain is counted. One that runs out of steps may have up to 50 meV left. The size correction (after Kumagai and Oba) uses a static permittivity of 12.3 to 13.2 by axis, from our DFT code's perturbation theory with r²SCAN. That functional gives this crystal a direct gap of only 0.15 eV, so the permittivity is a rough one, from a coarse k-mesh that avoids the points of high symmetry.", "A shallow level's depth isn't the hybrid's own, since the model takes its mass and permittivity from the study in r²SCAN.", "The remaining notes are on the crystal's structure and ground state.", "r²SCAN puts Cu's and Ag's filled d levels too high, so such a compound's gap is typically 0.6 to 1.1 eV too narrow, and can close."], "caution": "Some of these results are doubtful; see the notes after them.", "structure": {"cell": {"a": 12.878, "b": 5.727, "c": 5.736, "beta": 116.42}, "sites": [["Cu", "4c", 0.118, 0, 0.8516], ["In", "4c", 0.1237, 0.4808, 0.3776], ["Se", "2a", 0, 0.7674, 0], ["Se", "4c", 0.2502, 0.2362, 0.2175], ["S", "2b", 0, 0.215, 0.5]], "relaxed_in": "r²SCAN", "starting_structure": "a calculated one, made by putting other elements into a structure from the Materials Project or the Crystallography Open Database and relaxing it with the learned potential PET-OMat"}, "values": {"host_band_gap_eV": 0.88, "stable_charges": [2, 1, 0], "further_charges_may_be_stable": true, "transition_levels": [{"charges": "+2/+1", "above_valence_band_eV": 0.85, "below_conduction_band_eV": 0.03, "kind": "shallow donor"}, {"charges": "+1/0", "above_valence_band_eV": 0.88, "below_conduction_band_eV": 0.0, "kind": "shallow donor"}]}, "ground_state": {"method": "r²SCAN", "program": "our DFT code", "energy_above_hull_meV_per_atom": 2, "magnetic_order": "none"}, "notes_on_the_results": {"notes": ["VASP then ran HSE06 on two of the defect's structures and on the perfect cell, with the atoms held. Those are the states that were stable in r²SCAN or might become so, and the hybrid hasn't tested any other charge. The valence-band top is the perfect cell's highest level, moved by r²SCAN's step from its k-point to the true top, and the gap of 0.9 eV is HSE06's by our DFT code.", "As the Fermi level rises through the gap, the defect's charge goes from +2 to +1, then 0. (+2/+1) is shallow: no deeper state of its electron was found, and a hydrogen-like model with a calculated band mass of 0.084 free-electron masses binds it by roughly 0.028 eV. (+1/0) is shallow: no deeper state of its electron was found, and a hydrogen-like model with a calculated band mass of 0.084 free-electron masses binds it by under 0.01 eV. No negative state was found to be stable in the gap.", "Counting from the valence-band top, the study from r²SCAN's energies, in the same gap, has (+2/+1) shallow, about 0.028 eV from the conduction-band bottom by a hydrogen-like model; (+1/0) shallow, under 0.01 eV from the conduction-band bottom by a hydrogen-like model.", "At a charge of +2, it has 1 S at 2.51 Å and 3 Se at 2.61 Å, where Cu had 1 S at 2.27 Å and 3 Se at 2.44 Å.", "No run was made at a negative charge, since the search stops where PBEsol shows no level of the defect's own for more electrons, so such a state isn't ruled out.", "With so narrow a gap in r²SCAN the bands are far from parabolic, so the band mass is rough, and so is a shallow level's depth. Only the nearest neighbours are listed, so longer bonds may be left out."]}, "run_times": {"this_property": ["Our DFT code, r²SCAN single point (8 atoms, 48 k-points): 13 s on 4 vCPUs (AMD EPYC).", "Our DFT code, HSE06 single point, 2 runs (8 atoms, 75 k-points): 71 s to 1.7 min each on 16 vCPUs (AMD EPYC).", "Our DFT code, HSE06 single point with band energies (8 atoms, 75 k-points, bands at 5 k-points): 98 s on 16 vCPUs (AMD EPYC).", "Our DFT code, r²SCAN single point with band energies (8 atoms, 5×5×5 k-mesh, bands at 4 k-points): 17 s on 4 vCPUs (AMD EPYC).", "Our DFT code, r²SCAN DFPT permittivity and Born charges with their ground state (8 atoms, 50 k-points): 2.9 min on 16 vCPUs (AMD EPYC).", "Our DFT code, r²SCAN DFPT Γ-point phonons with their ground state (8 atoms, 50 k-points): 15 min on 16 vCPUs (AMD EPYC).", "pydefect, finite-size charge corrections, 11 runs: 2 to 5 s each on 4 vCPUs, summing to 27 s.", "Its runs, timed or not, include those on the perfect crystal, and the semilocal search for the defect's structures."]}}